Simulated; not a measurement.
{"series": "RuCl2(CO)3* + SiH3* → RuCl(CO)3* + SiH3Cl*, on the clean faces of conductors", "what_changes": "the face", "about": "These values are gathered from the members' own records, and the series may have further members that aren't given here. A pair of members is compared in the methods that have both. The methods disagree on it if two put it in opposite orders, each by more than any stated margin, and it's otherwise too close to tell if one is within that margin. Signs are counted likewise. A percentage is null where the mean size is within the margin. Agreement between methods doesn't show that they're right.", "quantities": [{"quantity": "the barrier, as the rise from the reactants to the highest of them, the top and the products, in eV", "methods_and_checks": ["Plane-wave PAW DFT. rev-vdW-DF2 made the structures and vibrations, from starts that learned potentials proposed, and r²SCAN+rVV10, optB88-vdW and RPBE are single points on those structures. optB88-vdW is close kin to rev-vdW-DF2, so their agreement shows little, and RPBE has no dispersion, so it binds large fragments too weakly. A star marks what is adsorbed. Each fragment is alone in its cell on a clean face, where a film that grows is crowded and rough. Energies are electronic, with no zero-point energy unless they say so. Against 15 barriers of small molecules on Ru, Rh, Ir and NiAl, derived from measurements (three are those of functionals that match molecular beams, one of them RPBE), the mean absolute error was 0.41 eV (46% of the mean size) in rev-vdW-DF2, 0.50 (55%) in r²SCAN+rVV10, 0.35 (39%) in optB88-vdW and 0.16 (18%) in RPBE. On average rev-vdW-DF2 put the 7 from the gas 0.56 eV (77%) too low, the 5 splittings on the surface 0.29 eV (31%) too low and the 3 recombinations 0.28 eV (22%) too high. In rev-vdW-DF2, 29 differences between them of over 0.2 eV (0.87 on average) were 58% off, and 86% had the right sign. So rev-vdW-DF2 missed our pass mark (0.2 eV and 25%, with differences under 50% off and 85% right in sign). RPBE met it. Trends between faces are barely tested. No measured case had a halogen, a precursor or a large ligand, or was on Mo or a silicide. In all 26 whole reactions that were checked against tabulated enthalpies (of metal halides, carbonyls and RuO₄), all four methods put the way from the gaseous precursor to the film too far uphill, by a mean 1.6 to 1.9 eV a molecule (47% to 57% of the mean size). Their spread doesn't show this error, and how it's shared among the steps is unknown."], "members": [{"member": "CsCl-type RuSi(110)", "note": "Further bonds part past its top.", "rev-vdW-DF2": 1.0, "r²SCAN+rVV10": 1.16, "optB88-vdW": 0.83, "RPBE": 1.01}, {"member": "Ru(0001)", "note": "On the lowest proposed path DFT couldn't converge this step's saddle, so the barrier is only an estimate, which may be too high or too low. RuCl(CO)3* has a ligand that touches its Ru only by another atom than the usual C, which is 2.65 Å away.", "r²SCAN+rVV10": 0.95, "optB88-vdW": 0.93, "RPBE": 1.0}]}]}